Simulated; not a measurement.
{"formula": "Zr4SiC2", "space_group": "Cmcm", "property": "Bader charges", "method": {"name": "r²SCAN, with Bader's analysis of an all-electron density by linearised augmented plane waves (LAPW), on the structure that was relaxed by PAW", "program": "The DFT code, after a first analysis in the DFT code", "known_error": "LAPW is used since a first analysis by PAW showed a very flat density between the atoms. There a small change of the density can create, remove or multiply the electrons outside the atoms, and the DFT code warns that even a small error or strain can change an atom's charge by over 1 e. We give no figure for LAPW's own error, and these values are for one functional, one volume and one k-mesh, and for its default basis. A larger basis can still change or remove a faint maximum."}, "notes": ["Sites are numbered by element in the order of the structure's list, and are given only where an element's atoms differ by 0.05 e or more.", "A Bader charge is not an oxidation state: in a salt it's usually smaller, and in an alloy it also counts how the atoms share the space.", "Our own script averages the atoms' charges, and gives any maximum of the density on a bond between two like atoms of a non-metal or metalloid to those atoms.", "Electrons between the atoms, as in an electride, count as an atom's unless the density has a maximum there."], "values": {"mean_charges_e": {"Zr": 1.55, "Si": -1.86, "C": -2.17}, "charges_of_unlike_sites_e": {"Zr1": 1.78, "Zr2": 1.3, "Zr3": 1.57}, "mean_basin_volumes_Å3": {"Zr": 14.3, "Si": 25.2, "C": 15.4}, "electrons_outside_the_atoms_per_formula_unit": 0.02}, "structure": {"cell": {"a": 3.446, "b": 11.239, "c": 11.703}, "sites": [["Zr", "4a", 0, 0, 0], ["Zr", "4c", 0, 0.4285, 0.25], ["Zr", "8f", 0, 0.2646, 0.6089], ["Si", "4c", 0, 0.108, 0.25], ["C", "8f", 0, 0.3636, 0.0612]], "relaxed_in": "r²SCAN", "starting_structure": "a calculated one from the Alexandria database"}, "ground_state": {"method": "r²SCAN", "program": "dft", "energy_above_hull_meV_per_atom": 58, "magnetic_order": "none"}, "notes_on_the_results": {"notes": ["The density has maxima away from the nuclei, whose 0.02 electrons per formula unit belong to no atom.", "Those maxima are faint: on the way to a nearby nucleus the density falls by at most 0.0071%. The charges of a formula unit's atoms add up to the electrons outside the atoms, and so depend on them too.", "A run by PAW on the same build, with a cutoff of 700 eV, has 0.02 electrons per formula unit outside the atoms, and the same charges within 0.01 e."]}, "run_times": {"this_property": ["r²SCAN single point with Bader charges (14 atoms, 450 k-points): 18 s on 16 vCPUs (AMD EPYC).", "r²SCAN all-electron LAPW single point with Bader charges (14 atoms, 450 k-points): 11 min on 4 vCPUs (Intel Xeon).", "r²SCAN single point with Bader charges (14 atoms, 450 k-points, 700 eV cutoff): 2.8 min on 4 vCPUs (Intel Xeon).", "Together these used 60 vCPU-minutes."]}}